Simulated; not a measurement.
{"film": "amorphous InGaZnO₄", "defect": "an oxygen vacancy", "method": "Plane-wave PAW DFT in VASP 6.6.1, with the potentials In_d, Ga_d_GW, Zn, O and H, at 450 eV, in a periodic amorphous cell of about 72 metal atoms, made self-consistent at the one k-point (¼, ¼, ¼). Each run begins with a rough one in PBEsol, which in a charged cell gives a BRMIX warning, as it starts from neutral atoms. Every run is a single point at a structure that r²SCAN relaxed in our DFT code, in a cell that a learned potential had quenched. A defect's structure is a minimum from a search about one site. It needn't be the lowest there, nor its charge the stable one. The cell has one defect for about 100 O, and a uniform background cancels any charge. Its O are matched to the perfect film's by the least movement, which also names any vacant site, and a distance from the defect is from the nearest of that site and its H. r²SCAN and LAK are meta-GGAs, and HSE06 is a screened hybrid. A shift is a core electron's binding energy, as XPS sees it, less its element's mean in the perfect cell. An initial-state shift has no hole, and is that of the depth of r²SCAN's 1s level, for the metals too. A shift with the hole comes from the cost in total energy of taking an electron from one atom's O 1s, In 3d, Ga 2p or Zn 2p shell and out of the cell, while the valence electrons relax, without spin, and the atoms and the other core electrons are held. That cost less the 1s level's depth is set against its mean over eight O, or two atoms of that metal, drawn at random from the perfect cell, and the difference is added to the initial-state shift. A defect's cell is aligned with the perfect one on the levels of the half of the atoms that lie furthest from the defect. The atoms described are any hydroxyl's O, the nearest metal to any H on metal and, where electrons are trapped, the nearby metal or pair of metals whose spheres gain most s electrons in r²SCAN. Beside an H, those must also match the metals that hold the electrons in our DFT code. If that leaves no O or no metal, the most changed one is added, which is that within 4 Å whose 1s level the defect moves most, up or down. In, Ga and Zn count as bonded to O within 2.65, 2.35 and 2.5 Å, and to H within 2.45, 2.2 and 2.25, and H to O within 1.3.", "film's_making": "The film is modelled by 8 cubic, periodic and stoichiometric cells of 168 atoms, with no surface and no hydrogen of their own. A learned potential cooled each from a melt, at 10 K/ps from 1,900 to 700 K, at no pressure. r²SCAN relaxed the cells to zero pressure, though a cube keeps a shear stress of about 1 GPa, and aged them: it put a vacancy (neutral, and +2) or a proton at each O, or a hydride beside each metal atom, relaxed, undid that and relaxed again, and kept any form that was over 0.04 eV lower with no O–O or metal–metal bond. A wider search can still find lower ones. A sputtered or ALD film isn't made so, and its structure may differ.", "known_errors": "An initial-state shift can have the wrong sign beside a defect: in our first 450 or so defects, r²SCAN's hole added 0.4 to 1.0 eV at a hydroxyl, and took 0.3 to 1.0 eV from a metal with trapped electrons, 0.2 ± 0.1 from a hydride's metal and 0.1 ± 0.2 from an O beside a vacancy. Beside a charged defect that was alone, with no free carriers, the shifts would be roughly 0.2 eV higher for each positive charge and lower for each negative one, which can be 100% of them, and that isn't added. The few drawn atoms leave the zero of the shifts with a hole unsure by about 0.04 eV, or 8% of a shift of 0.5 eV. In five defects' cells, a cutoff of 600 eV or four k-points moved r²SCAN's shifts by at most 0.01 eV, or 2% of their mean size. Between gases, such shifts were within about 5% of those of PySCF with all electrons, though each metal had only two or three gases. No larger cell was tried, and no second code has repeated a film.", "lab_check": "Against hydroxyls' measured O 1s shifts in eight crystalline hydroxides and oxyhydroxides, r²SCAN's were 14% (0.16 eV) off on average, mostly too small, which passes our bar of 25%. LAK's and HSE06's were 12% off. In amorphous InGaZnO₄, ZnGa₂O₄ and ZnAl₂O₄, seven separations of O 1s from a metal's line, less the same in that metal's own oxide, were 92% (0.23 eV) off in r²SCAN, which misses that bar, though the sources themselves scatter by 0.1 to 0.3 eV. The shifts of metal–metal bonds in GaSe and InSe had the right sign and were 33% too small, but are too few for a test. No shift at a vacancy or a hydride was checked.", "series": "XPS shifts: oxygen vacancies in amorphous InGaZnO₄", "cell": {"name": "cell 3, site 110", "atoms_with_no_defect": "In24 Ga24 Zn24 O96", "side_Å": 12.92, "film's_density_g/cm³": 5.84}, "charge": "0", "metals_about_the_vacant_site_in_the_perfect_film": "In2Zn", "atoms_within_4_Å_of_the_defect_or_described_below,_by_their_numbers_in_this_cell,_xyz_in_Å": "the vacant site: 0.00 0.00 0.00; In 4: -0.74 -1.24 -0.96; In 6: -0.87 -0.37 1.72; Zn 62: 1.38 1.91 -1.02; O 166: -0.31 2.27 -1.79; O 103: 1.27 2.68 0.65; O 142: -1.29 -2.59 1.00; O 77: -0.09 -0.67 -3.05; O 105: -0.19 1.42 2.86; O 87: 2.36 0.03 2.28; O 120: -1.86 2.60 0.90; Ga 47: -0.23 2.88 1.74; O 157: -2.89 0.10 2.00; O 84: -0.11 -3.21 -1.46; Ga 37: -1.75 3.09 -0.85; O 154: -2.45 -1.68 -2.16; O 148: -0.20 -1.37 3.44; O 117: 2.35 -2.97 -0.29; O 127: 2.81 1.45 -2.13; In 10: -0.89 1.35 -3.52; In 18: 0.39 -3.84 0.54", "atoms": [{"line": "O 1s of atom 142", "is": "the most changed O within 4 Å", "neighbours_(and_how_many_O_each_metal_has)": "Ga at 1.85 Å (4 O), In at 2.15 Å (6 O), In at 2.37 Å (4 O), In at 2.44 Å (4 O)", "from_the_defect_Å": 3.06, "in_the_perfect_film": "Ga at 1.90 Å (4 O), In at 2.24 Å (5 O), In at 2.25 Å (6 O), In at 2.37 Å (5 O)", "moved_from_there_Å": 0.24, "initial-state_shift_in_r²SCAN_eV": -0.39, "of_which_the_change_from_the_perfect_film_eV": -0.51, "shift_with_the_hole_eV": {"r²SCAN": -0.67, "LAK": -0.69, "HSE06": -0.72}}, {"line": "In 3d of atom 4", "is": "a metal with a share of the trapped electrons", "neighbours": "O at 2.12, 2.14, 2.27 and 2.44 Å; nearest metal In at 2.81 Å", "from_the_defect_Å": 1.73, "in_the_perfect_film": "O at 2.03, 2.05, 2.08, 2.20 and 2.24 Å; nearest metal In at 3.07 Å", "moved_from_there_Å": 0.29, "s_electrons_gained_in_r²SCAN": 0.14, "initial-state_shift_in_r²SCAN_eV": 0.34, "of_which_the_change_from_the_perfect_film_eV": 0.48, "shift_with_the_hole_eV": {"r²SCAN": -0.19, "LAK": -0.18, "HSE06": -0.23}}, {"line": "In 3d of atom 6", "is": "a metal with a share of the trapped electrons", "neighbours": "O at 2.09, 2.10, 2.23 and 2.37 Å; nearest metal In at 2.81 Å", "from_the_defect_Å": 1.96, "in_the_perfect_film": "O at 2.07, 2.07, 2.08, 2.19 and 2.37 Å; nearest metal In at 3.21 Å", "moved_from_there_Å": 0.17, "s_electrons_gained_in_r²SCAN": 0.07, "initial-state_shift_in_r²SCAN_eV": 0.16, "of_which_the_change_from_the_perfect_film_eV": 0.39, "shift_with_the_hole_eV": {"r²SCAN": -0.34, "LAK": -0.37, "HSE06": -0.38}}], "other_atoms_within_4_Å": {"columns": "the atom (and its neighbours), its distance from the defect in Å, its initial-state shift in r²SCAN, and the change in that from the perfect film, in eV", "rows": ["Zn 62 (3 O, was 4 O) 2.56 0.61 1.02", "O 166 (In2GaZn) 2.91 0.44 0.28", "O 103 (InGaZn) 3.03 -0.08 0.41", "O 77 (In3Zn) 3.13 0.43 0.03", "O 105 (In2GaZn) 3.20 -0.03 0.04", "O 87 (In2Ga) 3.28 0.07 0.00", "O 120 (InGa2) 3.32 0.22 0.09", "Ga 47 (4 O) 3.37 -0.12 0.14", "O 157 (In2Ga) 3.51 -0.46 0.04", "O 84 (In2Ga) 3.53 -0.69 -0.05", "Ga 37 (4 O) 3.65 0.02 0.07", "O 154 (In2Ga) 3.67 -0.13 -0.12", "O 148 (In2Zn) 3.71 -0.35 -0.09", "O 117 (In2Ga) 3.80 -0.52 -0.02", "O 127 (GaZn2) 3.81 0.58 0.34", "In 10 (5 O) 3.88 0.16 0.09", "In 18 (6 O) 3.90 -0.15 -0.09"]}, "initial-state_shifts_in_r²SCAN_of_the_cell's_95_O": {"mean_change_from_the_perfect_film_of_the_13_within_4_Å_eV": 0.03, "greatest_eV": {"here": 1.0, "at_the_same_sites_in_the_perfect_film": 1.0}, "number_over_+0.8_eV": {"here": 2, "at_the_same_sites_in_the_perfect_film": 2}}, "mean_seconds_for_one_hole_on_16_vCPUs,_with_the_last_two_starting_from_r²SCAN's_orbitals": {"the start in PBEsol": 232, "r²SCAN": 347, "LAK": 436, "HSE06": 2248}, "run_times": ["r²SCAN ground state, with core levels and field gradients, in VASP, 2 runs (167 to 168 atoms): 440 to 738 s each on 16 vCPUs (AMD EPYC).", "single points with a core hole in r²SCAN, then LAK, then HSE06, in VASP, 3 runs (167 atoms): 2,620 to 3,884 s each on 16 vCPUs (AMD EPYC, Intel Xeon).", "LAK ground state, with core levels and field gradients, in VASP (167 atoms): 771 s on 16 vCPUs (AMD EPYC).", "HSE06 ground state, with core levels and field gradients, in VASP (167 atoms): 1,985 s on 16 vCPUs (Intel Xeon)."]}